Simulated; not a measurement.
{"formula": "AgMg3S4", "space_group": "Pm-3m", "property": "orbital make-up of the electronic states", "method": {"name": "r²SCAN, with Löwdin's projections of the states", "program": "our DFT code", "known_error": "In our tests on 61 crystals, our DFT code and VASP agreed within 0.05 eV on a centre and 1 point on a share nine times in ten, but another choice of orbitals often changes a share by 10 to 60% of itself, and typically moves a centre by 0.1 eV, or by 0.3 for an early metal's d and 0.7 for a metal's p."}, "notes": ["Our DFT code projects the states on free atoms' orbitals, made orthogonal by Löwdin's method, and our own script averages over energy, so counts and shares are approximate.", "A shell's centre is the mean energy of the middle 80% of its filled states, over all its element's atoms, and its marks are the means around their 10% and 90% points. Its count includes its share of the bonds, so a formally empty shell has one too.", "Energies are from the Fermi level, and states are counted down to −12 eV, or −17 for S 3p. A shell may have gaps between its marks, so its centre is a mean and needn't be a level. Weight in a distant band can pull a mark far out, and the centre too.", "Densities of states are of both spins, and are converged to about 5%, except beside narrow peaks and in dips. Those at the Fermi level are averaged over about 0.1 eV, so beside a steep edge they take in its tail.", "The rest of the states lies in shells that aren't named, such as most elements' outer s, or in no orbital, as between the atoms. Most metals' empty p shells aren't projected on, so their neighbours' counts and shares take in part of that weight."], "structure": {"cell": {"a": 5.219}, "sites": [["Ag", "1a", 0, 0, 0], ["Mg", "3c", 0, 0.5, 0.5], ["S", "1b", 0.5, 0.5, 0.5], ["S", "3d", 0.5, 0, 0]], "relaxed_in": "r²SCAN", "starting_structure": "a calculated one, made by putting other elements into a structure from the Materials Project or the Crystallography Open Database and relaxing it with the learned potential PET-OMat"}, "values": {"filled_shells": {"Ag 4d": {"electrons_per_atom": 9.6, "centre_eV": -4.32, "lower_mark_eV": -5.5, "upper_mark_eV": -2.4}, "S 3p": {"electrons_per_atom": 5.3, "centre_eV": -3.0, "lower_mark_eV": -5.3, "upper_mark_eV": -1.3}}, "states_at_the_fermi_level_per_eV_per_atom": 0.14, "mean_states_per_eV_per_atom_in_ranges_from_the_fermi_level": {"−1.5 to 0 eV": 0.28, "−0.3 to 0 eV": 0.15, "0 to 0.3 eV": 0.14, "0 to 1.5 eV": 0.083}, "shares_at_the_fermi_level_percent": {"S 3p": 71, "Ag 4d": 23, "the rest": 6}, "states_at_the_fermi_level_per_eV_per_atom_of_its_element": {"Ag 4d": 0.27, "S 3p": 0.2}}, "ground_state": {"method": "r²SCAN", "program": "our DFT code", "energy_above_hull_meV_per_atom": 23, "magnetic_order": "none"}, "notes_on_the_results": {"notes": ["Within 1.5 eV of the Fermi level the density of states, per eV and atom and averaged over about 0.1 eV, is highest (0.95) at the lower end of that range. Within 1.5 eV of the Fermi level it is lowest (0.000) at the upper end of that range."]}, "run_times": {"this_property": ["Our DFT code, r²SCAN single point with density of states (8 atoms, 7×7×7 k-mesh, 13×13×13 k-mesh for the density of states): 13 s on 4 vCPUs (AMD EPYC)."]}}